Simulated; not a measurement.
{"formula": "TaPt2Cu", "space_group": "Pmmn", "property": "plasma frequency and Fermi velocity", "method": {"name": "r²SCAN", "program": "The DFT code and BoltzTraP2 26.3.1", "known_error": "In our tests on 28 metals, its plasma frequencies missed the measured ones by 13% in the median and were mostly too high, most of all in the magnets Fe and FeSn, at 1.7 and 2.6 times the measured."}, "notes": ["BoltzTraP2 interpolated the bands from 300 irreducible k-points. The sums over the Fermi surface are at 300 K, without spin–orbit coupling. The plasma frequency is Drude's, unscreened. All electrons are taken to have one mean free path λ, which isn't calculated. Correlations that make electrons heavier are left out."], "structure": {"origin_choice": 2, "cell": {"a": 4.551, "b": 5.493, "c": 4.737}, "sites": [["Ta", "2a", 0.25, 0.25, 0.1615], ["Pt", "4e", 0.25, 0.5013, 0.6815], ["Cu", "2b", 0.25, 0.75, 0.1765]], "relaxed_in": "r²SCAN", "starting_structure": "a calculated one from the Open Quantum Materials Database"}, "values": {"plasma_frequency_eV": 4.27, "rms_fermi_velocity_1e5_m_per_s": 5.39, "resistivity_times_mean_free_path_1e-16_ohm_m2": 15.2, "lowest_plasma_frequency_eV": 3.98, "highest_plasma_frequency_eV": 4.61, "resistivity_times_mean_free_path_along_best_axis_1e-16_ohm_m2": 12.9, "resistivity_times_mean_free_path_along_worst_axis_1e-16_ohm_m2": 17.3}, "ground_state": {"method": "r²SCAN", "program": "dft", "energy_above_hull_meV_per_atom": 0, "magnetic_order": "none"}, "notes_on_the_results": {"notes": ["The plasma frequency is 4.61 eV along a, 4.20 along b and 3.98 along c, with a root mean square of 4.27. On their own k-mesh, these sums have 0.36 states per eV and atom at the Fermi level.", "The resistivity times λ is 12.9 × 10⁻¹⁶ Ω m² along a, 16.0 along b and 17.3 along c, with a harmonic mean of 15.2."]}, "run_times": {"this_property": ["r²SCAN single point with band energies (8 atoms, 360 k-points, bands at 112 k-points): 23 s on 4 vCPUs (AMD EPYC).", "r²SCAN single point with band energies, 2 runs (8 atoms, 360 k-points): 9 s (bands at 300 k-points) and 15 s (bands at 320 k-points) on 16 vCPUs (AMD EPYC).", "BoltzTraP2, band interpolation and Boltzmann transport, 2 runs (8 atoms, 5 bands): 8 s (112 irreducible k-points) and 8 s (300 irreducible k-points) on 4 vCPUs (AMD EPYC).", "Together these used 9.0 vCPU-minutes."]}}